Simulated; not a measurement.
{"formula": "Tl2NbBr4F2", "space_group": "I4/mmm", "property": "magnetic ordering temperature, exchange couplings and magnons", "method": {"name": "r²SCAN+rVV10 fit to collinear orders' energies, with a classical Monte Carlo", "program": "The DFT code and UppASD 6.0.2", "known_error": "On insulators in our tests, it came within a quarter of the measured ordering temperature for 8 of 17, and was mostly too high."}, "notes": ["The couplings are from the energies of collinear orders, with the relaxed crystal held. 12 runs were made, in cells of up to 36 atoms. The k-meshes have 12 to 24 points.", "The Curie–Weiss temperature is much rougher than an ordering temperature, and can have the wrong sign where couplings compete.", "A coupling's neighbours are the number of such pairs that an atom of its first site has, on average.", "With the same couplings, quantum spins S would have mean-field and Curie–Weiss temperatures (S + 1)/S times as large as these classical ones.", "The values leave out spin–orbit coupling.", "The remaining notes are on the crystal's structure and ground state.", "Without a U, the gap in r²SCAN+rVV10 of a compound with moments on an open d shell can be several times too narrow.", "r²SCAN+rVV10 can choose the wrong magnetic order, or give one to a crystal that really has none."], "caution": "Some of these results are doubtful; see the notes after them.", "structure": {"cell": {"a": 7.561, "c": 8.427}, "sites": [["Tl", "4d", 0, 0.5, 0.25], ["Nb", "2a", 0, 0, 0], ["Br", "8h", 0.2455, 0.2455, 0], ["F", "4e", 0, 0, 0.224]], "relaxed_in": "r²SCAN+rVV10", "starting_structure": "a calculated one, made by putting other elements into a structure from the Materials Project or the Crystallography Open Database and relaxing it with the learned potential PET-OMat"}, "values": {"neel_temperature_K": 6.4, "mean_field_temperature_K": 16, "curie_weiss_temperature_K": -30, "model_keeps_the_order": true, "magnon_bandwidth_meV": 12, "fastest_magnon_speed_km_per_s": 9.7, "mean_spins_with_what_they_induce_μB": {"Nb": 1.0}, "chief_couplings": [{"pair": "Nb–Nb", "distance_Å": 6.81, "neighbours": 8, "spins": "half opposed", "J_meV": -0.46}, {"pair": "Nb–Nb", "distance_Å": 7.56, "neighbours": 4, "spins": "opposed", "J_meV": -1.03}]}, "ground_state": {"method": "r²SCAN+rVV10", "program": "dft", "energy_above_hull_meV_per_atom": 0, "magnetic_order": "antiferromagnetic"}, "notes_on_the_results": {"notes": ["They are fitted to E = −Σ J e·e over pairs of unit vectors, so a positive J favours parallel spins. There are 3 couplings, out to 8.4 Å, which take in those of longer bonds. Of the couplings, 1 is too small to tell from none, and taken as none. The fit misses the energies by 0.06 meV per spin, where those energies span 6.0 meV per spin.", "All of one atom's couplings add up to: Nb +4.12 meV. In such a sum each counts as positive where it favours this order. In the model, parallel spins lie 6.0 meV per spin above this order, with the structure held.", "In the model this order is stable against every small turn, so no spiral, canting or other order lies lower.", "In one direction its order has next to no stiffness, since its layers or chains are hardly coupled or since couplings cancel, and a lone layer or chain of such spins never quite orders. So the Monte Carlo's figure is only an estimate: the temperature at which the order spreads across the finite sample that was simulated, or across one of its layers. Whether and where the real crystal orders would depend on its anisotropy and on quantum fluctuations, which are left out. Couplings that oppose this order cancel 31% of those that favour it. The Monte Carlo's figure is sensitive to errors in that share.", "The magnons are from linear spin-wave theory without anisotropy. The long waves' speed in the slowest direction couldn't be settled.", "The remaining notes are on the crystal's structure and ground state.", "The crystal's relaxation began in space group C2/m with 9 atoms in the primitive cell, and ended within 0.03 Å of the higher symmetry of space group I4/mmm."]}, "run_times": {"this_property": ["r²SCAN+rVV10 single point, 12 runs (spin-polarised): from 7 s (18 atoms, 18 k-points) to 49 s (36 atoms, 12 k-points) on 16 vCPUs (Intel Xeon), summing to 3.5 min.", "UppASD, classical Heisenberg Monte Carlo temperature scan with the model's ground state and spin waves (2 spins and 12 couplings per cell, supercells of some thousands of spins): 50 s on 16 vCPUs (AMD EPYC).", "Together these used 69 vCPU-minutes."]}}